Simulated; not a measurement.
{"formula": "Ba5Nd8Mn4O21", "space_group": "I4/m", "property": "lattice thermal conductivity", "of": {"temperature_K": 600}, "method": {"name": "the phonons' Boltzmann equation with three-phonon, four-phonon and isotope scattering but none by spins, and wave-like tunnelling between branches, on forces from r²SCAN+U", "program": "Our DFT code, phono3py 4.13 and FourPhonon 1.3, with our own scripts for the force constants", "known_error": "In our tests near 300 K, some in PBEsol, crystals that were too anharmonic for this method or had imaginary modes came out at 0.3 to 4 times the measured value."}, "notes": ["An element's sites are numbered in the order in which the structure lists them.", "Wavevectors q are in the reciprocal axes of the conventional cell.", "Our tests of these vibrations against measurement had no crystal with a partly filled 4f shell in the core.", "The remaining notes are on the crystal's structure and ground state.", "Nd is calculated as trivalent, with its 4f electrons held in the core, so their moment and levels are left out. Its PAW file is pslibrary's, regenerated with an added f projector that was set by agreement with VASP.", "In our tests on oxides of divalent Mn or Ni, the gap in r²SCAN with a U was mostly too narrow, by up to 1.8 eV.", "r²SCAN+U can choose the wrong magnetic order, or give one to a crystal that really has none."], "caution": "Some of these results are doubtful; see the notes after them.", "values": {"conductivity_W_per_m_K": null}, "structure": {"cell": {"a": 14.272, "c": 5.908}, "sites": [["Ba", "2a", 0, 0, 0], ["Ba", "8h", 0.1357, 0.469, 0], ["Nd", "8h", 0.1681, 0.7531, 0], ["Nd", "8h", 0.3562, 0.5887, 0], ["Mn", "8h", 0.0405, 0.253, 0], ["O", "2b", 0, 0, 0.5], ["O", "8h", 0.0316, 0.6229, 0], ["O", "16i", 0.0458, 0.8207, 0.2469], ["O", "16i", 0.1469, 0.2608, 0.2448]], "relaxed_in": "r²SCAN+U (U = 1.7 eV on Mn)", "starting_structure": "a measured one from the Crystallography Open Database"}, "ground_state": {"method": "r²SCAN+U", "program": "our DFT code", "energy_above_hull_meV_per_atom": 0, "magnetic_order_without_4f_moments": "antiferromagnetic"}, "notes_on_the_results": {"notes": ["The conductivity isn't settled, since at 600 K the calculated widths of its phonons are on average 16.8% of their frequencies, counting none as over 100%, and we trust this perturbation theory only up to 8%. Without four-phonon scattering, whose calculated rates are unsure once they are so high, the mean width would be 9.3%. The fitted force constants give no imaginary phonon.", "The solution itself came to 0.90 W/(m K), as a mean over directions. That and the figures below may be far off, and count as no values. In our tests, crystals that were too anharmonic mostly came out at 0.4 to 0.9 times their measured conductivities, but CuI at 4 times. The force constants were fitted to the forces in 20 randomly displaced supercells, with Born charges found by perturbation theory in our DFT code with PBEsol+U, on the crystal as relaxed in that, with a U of 3.9 eV on Mn.", "By direction, the solution came to 0.80 W/(m K) in the plane of a and b, and 1.10 along c.", "The forces are those of the antiferromagnetic state that was calculated, at 0 K. Its spins then have less symmetry than the crystal, so the fit averages the force constants over their domains, and misses the harmonic forces by 0.4%. Heat that the spins carry is left out, and so is their scattering of phonons. That scattering would lower the lattice's part, above all where the spins are disordered. In our test at 300 K, MnF₂, MnO and MnTe, and NiO and Fe₂O₃ with a U, came out at 0.7 to 1.4 times their measured conductivities, but Cr₂O₃ at 3.4 times.", "The heat capacity is 2.51 MJ/(m³ K). In displacements as large as classical thermal motion's, the cubic forces are 22% of the harmonic ones. The strongest bonds set that figure, which says little of a loosely held atom. Over all the modes, most of which carry little heat, the phonons' widths are on average 16.8% of their frequencies, and would be 9.3% without four-phonon scattering. Four-phonon collisions make 24% of the scattering of those that carry the heat.", "Half of the heat is carried by phonons below 63 cm⁻¹, and nine tenths below 359, in a spectrum that reaches 587. Half is carried by free paths of over 0.69 nm, in modes that hold 1.8% of the heat capacity. Half is carried by phonons that are faster than 1.9 km/s, and half by those that live longer than 0.41 ps. These medians follow whichever modes still carry the heat, so more scattering can raise them.", "By frequency, in steps of 50 cm⁻¹ from zero, the shares of the heat are 45, 15, 10, 5, 2, 4, 8, 4, 2 and 2%, with 3% above 500. By branch, counted from the lowest at each wavevector, the first 6 carry 11, 10, 20, 7, 2 and 0%, and the other 108 together 50%.", "These are the 8 modes with the largest shares of the heat on this mesh of 126 wavevectors, each with its number of equivalent wavevectors, its frequency, speed and lifetime, and their joint share: branch 3 at q = (1/3, 0, 0), ×4, 22 cm⁻¹, 2.7 km/s, 11 ps, 13.7%; branch 1 at q = (1/3, 0, 1/7), ×8, 29 cm⁻¹, 2.5 km/s, 3.1 ps, 5.9%; branch 4 at q = (1/3, 0, 0), ×4, 40 cm⁻¹, 5.0 km/s, 1.1 ps, 4.9%; branch 3 at q = (1/3, 1/3, 0), ×4, 31 cm⁻¹, 2.7 km/s, 3.7 ps, 4.1%; branch 1 at q = (0, 0, 1/7), ×2, 21 cm⁻¹, 2.5 km/s, 4.1 ps, 2.4%; branch 2 at q = (0, 0, 1/7), ×2, 21 cm⁻¹, 2.5 km/s, 4.1 ps, 2.4%; branch 2 at q = (1/3, 0, 1/7), ×8, 31 cm⁻¹, 2.6 km/s, 1.0 ps, 2.2%; branch 2 at q = (1/3, 1/3, 1/7), ×8, 37 cm⁻¹, 2.4 km/s, 0.79 ps, 1.3%. The modes nearest Γ also stand for the longer waves that the mesh misses, so their shares, and those of the lowest frequencies, depend on the mesh. The four-phonon rates are sampled at random, so the lifetime and share of a mode that is scattered mostly that way can be far off.", "It would be 15% higher without four-phonon scattering, the same with one isotope of each element, and 1% lower by relaxation times, which treat every collision as resisting the flow. Tunnelling between modes gives 75% of it, or 0.68 W/(m K), which is left out of the shares of the heat above. Our own correction for the longest sound waves, which phono3py's mesh samples poorly, gives 4% of the conductivity. In grains of 100 nm, whose walls scatter every phonon, it is 0.89 W/(m K), or 99% as much. That includes 0.68 W/(m K) of tunnelling, which was calculated again with the walls' scattering added to the modes' widths. Of the heat in those grains, tunnelling aside, half is carried below 77 cm⁻¹ and nine tenths below 363, and the lowest three branches carry 37%. With tunnelling, the conductivity within such a grain is 0.78 W/(m K) along a, 0.78 along b and 1.09 along c. Tunnelling isn't calculated again for the mean values without four-phonon scattering and with one isotope of each element, but is held at 0.68 W/(m K).", "By the fitted force constants, the lowest optical mode at Γ is 7 cm⁻¹, with 88% of its kinetic energy on O (74% on O3) and 11% on Ba (11% on Ba1); and the lowest mode of the waves that double the cell, at q = (1/2, 1/2, 0), is 18 cm⁻¹, with 79% of its kinetic energy on O (71% on O3) and 10% on Ba. Under 40 cm⁻¹ the fit can be off by tens of cm⁻¹, and can hide a weak instability. A mode can be low because its atoms are heavy, so these shares needn't show which atom is held most loosely.", "At 600 K its phonons are strongly damped. Heat then also shifts their frequencies, which is left out, and can change the value by a third or more. The 4f levels of Nd, which scatter phonons and hold heat in a real crystal, are left out.", "In its harmonic spectrum, by frozen waves, a mode at Γ or on the zone's boundary is too soft, beside the calculation's noise, to be sure of its frequency or that it's real.", "The remaining notes are on the crystal's structure and ground state.", "The lowest calculated mixture of competing phases rests on the fitted energy of Mn, with which that metal's compounds are usually off by 0.1 eV for each of its atoms, and seldom by over 0.3. Alloys and other metal-rich compounds of Mn are left out in r²SCAN+U, and one of them might lower the mixture."]}, "run_times": {"this_property": ["Drawing of randomly displaced supercells: 6 s on 4 vCPUs (AMD EPYC).", "Our DFT code, r²SCAN+U single point, 24 runs (spin-polarised): from 69 s (228 atoms, 1 k-point) to 13 min (380 atoms, 2 k-points) on 16 vCPUs, summing to 1.8 h.", "Our DFT code, PBEsol+U single point, 2 runs (76 atoms, spin-polarised): 92 s (12 k-points) and 6.0 min (36 k-points) on 16 vCPUs (Intel Xeon).", "Our DFT code, PBEsol+U relaxation (76 atoms, 12 k-points, spin-polarised, 9 steps): 11 min on 16 vCPUs (Intel Xeon).", "Our DFT code, PBEsol+U single point with band energies (76 atoms, 36 k-points, bands at 54 k-points, spin-polarised): 19 min on 16 vCPUs (Intel Xeon).", "Our DFT code, PBEsol+U single point with band energies (76 atoms, 36 k-points, bands at 38 k-points, spin-polarised): 7.8 min on 32 vCPUs (Intel Xeon).", "Our DFT code, PBEsol+U DFPT permittivity and Born charges with their ground state (76 atoms, 18 k-points, 32-point k-mesh for the field's response in a reduced basis, spin-polarised): 58 min on 32 vCPUs (Intel Xeon).", "phono3py and FourPhonon, phonon Boltzmann transport with three-phonon scattering and randomly sampled four-phonon processes, after a fit of force constants to given forces (38 atoms, 126 three-phonon q-points): 5.1 min on 16 vCPUs (AMD EPYC).", "Together these used 75 vCPU-hours."]}}